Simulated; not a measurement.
{"formula": "Ca2Ir3As4", "space_group": "Fmmm", "property": "orbital make-up of the electronic states", "method": {"name": "r²SCAN, with Löwdin's projections of the states", "program": "our DFT code", "known_error": "In our tests on 61 crystals, our DFT code and VASP agreed within 0.05 eV on a centre and 1 point on a share nine times in ten, but another choice of orbitals often changes a share by 10 to 60% of itself, and typically moves a centre by 0.1 eV, or by 0.3 for an early metal's d and 0.7 for a metal's p."}, "notes": ["Our DFT code projects the states on free atoms' orbitals, made orthogonal by Löwdin's method, and our own script averages over energy, so counts and shares are approximate.", "A shell's centre is the mean energy of the middle 80% of its filled states, over all its element's atoms, and its marks are the means around their 10% and 90% points. Its count includes its share of the bonds, so a formally empty shell has one too.", "Energies are from the Fermi level, and states are counted down to −12 eV, or −17 for As 4s and As 4p. A shell may have gaps between its marks, so its centre is a mean and needn't be a level. Weight in a distant band can pull a mark far out, and the centre too.", "Densities of states are of both spins, and are converged to about 5%, except beside narrow peaks and in dips. Those at the Fermi level are averaged over about 0.1 eV, so beside a steep edge they take in its tail.", "The rest of the states lies in shells that aren't named, such as most elements' outer s, or in no orbital, as between the atoms. Most metals' empty p shells aren't projected on, so their neighbours' counts and shares take in part of that weight.", "The empty d shell of Ca is projected on for the shares, and not for the counts.", "The d shell of Ca is wide enough to take in part of the neighbours' states, so its weight at the Fermi level can be too high.", "These states are calculated without spin–orbit coupling, which would split Ir 5d."], "values": {"filled_shells": {"Ir 5d": {"electrons_per_atom": 7.9, "centre_eV": -3.59, "lower_mark_eV": -6.0, "upper_mark_eV": -1.5}, "As 4s": {"electrons_per_atom": 1.8, "centre_eV": -11.6, "lower_mark_eV": -13.4, "upper_mark_eV": -4.8}, "As 4p": {"electrons_per_atom": 3.7, "centre_eV": -4.15, "lower_mark_eV": -6.9, "upper_mark_eV": -1.2}}, "states_at_the_fermi_level_per_eV_per_atom": 0.54, "mean_states_per_eV_per_atom_in_ranges_from_the_fermi_level": {"−1.5 to 0 eV": 0.32, "−0.3 to 0 eV": 0.3, "0 to 0.3 eV": 0.57, "0 to 1.5 eV": 0.54}, "shares_at_the_fermi_level_percent": {"Ir 5d": 42, "As 4p": 38, "Ca 3d": 12, "As 4s": 2, "the rest": 6}, "states_at_the_fermi_level_per_eV_per_atom_of_its_element": {"Ca 3d": 0.28, "Ir 5d": 0.69, "As 4s": 0.029, "As 4p": 0.47}}, "structure": {"cell": {"a": 5.635, "b": 9.978, "c": 12.573}, "sites": [["Ca", "8i", 0, 0, 0.3662], ["Ir", "4a", 0, 0, 0], ["Ir", "8e", 0.25, 0.25, 0], ["As", "16m", 0, 0.16, 0.1478]], "relaxed_in": "r²SCAN", "starting_structure": "a calculated one from the Alexandria database"}, "ground_state": {"method": "r²SCAN", "program": "our DFT code", "energy_above_hull_meV_per_atom": 121, "magnetic_order": "none"}, "notes_on_the_results": {"notes": ["Within 1.5 eV of the Fermi level the density of states, per eV and atom and averaged over about 0.1 eV, is highest (0.73) at the lower end of that range. Within 1.5 eV of the Fermi level it is lowest (0.046) at −0.60 eV."]}, "run_times": {"this_property": ["Our DFT code, r²SCAN single point with density of states, 2 runs (9 atoms, 8×8×8 k-mesh, 15×15×15 k-mesh for the density of states): 65 s each on 16 vCPUs (Intel Xeon).", "Of these, the runs added for the analysis of the shells (methods run: r²SCAN) used 17 vCPU-minutes.", "Of these, the runs added for the analysis of the Fermi level (methods run: r²SCAN) used 17 vCPU-minutes.", "A calculation may also rest on runs that weren't added for it."]}}